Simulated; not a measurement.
{"formula": "YV6Sn2Ge4", "space_group": "P6/mmm", "property": "electric field gradients and quadrupole couplings", "method": {"name": "r²SCAN", "program": "dft", "known_error": "In our tests on 74 crystals, 83 quadrupole couplings of various elements lay typically 10% from the measured ones, and within 25% four times in five, though small ones can be far off."}, "notes": ["The gradients are for atoms at rest. Vzz is the tensor's principal value of largest size. A coupling is the size of eQVzz/h, for the isotope's tabulated quadrupole moment Q (Stone, IAEA, INDC(NDS)-0833, 2021). A site's number counts its element's sites in the structure's order.", "Spin–orbit coupling is left out, which can move the gradients at and beside Sn. In our tests it moved some heavy elements' by next to nothing, and Bi's in Bi₂Se₃ by over half.", "The remaining notes are on the crystal's structure and ground state.", "r²SCAN puts grey tin, the reference for Sn, about 0.1 eV per atom too far below white tin, the metal (against the real difference in Mehl et al., arXiv:2010.07168). So a metal's formation energy can be about 0.1 eV too high for each Sn atom, as our fit to measured intermetallics also finds, with a wide scatter. That changes its energy above the hull only where elemental Sn is a competing phase."], "caution": "Some of these results are doubtful; see the notes after them.", "values": {"sites": {"Y": {"Vzz_1e21_V_per_m2": -2.77, "asymmetry": 0.0}, "V": {"Vzz_1e21_V_per_m2": 5.22, "asymmetry": 0.81, "Vzz_axis": "along c", "isotope": "51V", "quadrupole_coupling_size_MHz": 6.56, "highest_NQR_line_MHz": 1.31}, "Sn": {"Vzz_1e21_V_per_m2": 4.48, "asymmetry": 0.0}, "Ge1": {"Vzz_1e21_V_per_m2": -12.5, "asymmetry": 0.0, "isotope": "73Ge", "quadrupole_coupling_size_MHz": 59.4, "highest_NQR_line_MHz": 9.9}, "Ge2": {"Vzz_1e21_V_per_m2": -16.9, "asymmetry": 0.0, "isotope": "73Ge", "quadrupole_coupling_size_MHz": 80.3, "highest_NQR_line_MHz": 13.4}}}, "structure": {"cell": {"a": 5.34, "c": 8.587}, "sites": [["Y", "1a", 0, 0, 0], ["V", "6i", 0.5, 0, 0.248], ["Sn", "2e", 0, 0, 0.3384], ["Ge", "2c", "1/3", "2/3", 0], ["Ge", "2d", "1/3", "2/3", 0.5]], "relaxed_in": "r²SCAN", "starting_structure": "a calculated one from the Open Quantum Materials Database"}, "ground_state": {"method": "r²SCAN", "program": "dft", "energy_above_hull_meV_per_atom": 69, "magnetic_order": "none"}, "notes_on_the_results": {"notes": ["By Löwdin's projections, V's d orbitals hold 4.00 electrons, and dxy + dx²−y² − (dxz + dyz)/2 − dz² is +0.20, with z along the axis of Vzz. These counts move charge from anions to cations, so they compare only between sites with like neighbours, and to about 0.03 electron. A positive imbalance makes Vzz more positive, but uneven p orbitals, which aren't counted, often outweigh it.", "At Y, Sn, Ge1 and Ge2, a coarser mesh of k-points may change the gradient by up to a quarter, or by 0.04 × 10²¹ V/m² where it is small.", "Where the asymmetry is near 1, Vzz's sign and axis say little."]}, "run_times": {"this_property": ["r²SCAN single point with electric field gradients (13 atoms, 1,152 k-points): 25 s on 16 vCPUs (Intel Xeon).", "r²SCAN single point with electric field gradients (13 atoms, 486 k-points): 30 s on 4 vCPUs (Intel Xeon).", "r²SCAN single point (13 atoms, 486 k-points): 43 s on 4 vCPUs (Intel Xeon).", "Together these used 12 vCPU-minutes."]}}